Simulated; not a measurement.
{"formula": "Zr3Ru5B2", "space_group": "P4/mbm", "property": "orbital make-up of the electronic states", "method": {"name": "r²SCAN, with Löwdin's projections of the states", "program": "our DFT code", "known_error": "In our tests on 61 crystals, our DFT code and VASP agreed within 0.05 eV on a centre and 1 point on a share nine times in ten, but another choice of orbitals often changes a share by 10 to 60% of itself, and typically moves a centre by 0.1 eV, or by 0.3 for an early metal's d and 0.7 for a metal's p."}, "notes": ["Our DFT code projects the states on free atoms' orbitals, made orthogonal by Löwdin's method, and our own script averages over energy, so counts and shares are approximate.", "A shell's centre is the mean energy of the middle 80% of its filled states, over all its element's atoms, and its marks are the means around their 10% and 90% points. Its count includes its share of the bonds, so a formally empty shell has one too.", "Energies are from the Fermi level, and states are counted down to −12 eV, or −17 for Zr 4d and B 2p. A shell may have gaps between its marks, so its centre is a mean and needn't be a level. Weight in a distant band can pull a mark far out, and the centre too.", "Densities of states are of both spins, and are converged to about 5%, except beside narrow peaks and in dips. Those at the Fermi level are averaged over about 0.1 eV, so beside a steep edge they take in its tail.", "The rest of the states lies in shells that aren't named, such as most elements' outer s, or in no orbital, as between the atoms. Most metals' empty p shells aren't projected on, so their neighbours' counts and shares take in part of that weight."], "values": {"filled_shells": {"Zr 4d": {"electrons_per_atom": 2.9, "centre_eV": -2.4, "lower_mark_eV": -4.6, "upper_mark_eV": -0.6}, "Ru 4d": {"electrons_per_atom": 7.3, "centre_eV": -2.46, "lower_mark_eV": -4.8, "upper_mark_eV": -0.7}, "B 2p": {"electrons_per_atom": 2.4, "centre_eV": -3.95, "lower_mark_eV": -5.6, "upper_mark_eV": -1.1}}, "states_at_the_fermi_level_per_eV_per_atom": 0.52, "mean_states_per_eV_per_atom_in_ranges_from_the_fermi_level": {"−1.5 to 0 eV": 1.03, "−0.3 to 0 eV": 0.7, "0 to 0.3 eV": 0.37, "0 to 1.5 eV": 0.28}, "shares_at_the_fermi_level_percent": {"Ru 4d": 50, "Zr 4d": 25, "B 2p": 7, "the rest": 18}, "states_at_the_fermi_level_per_eV_per_atom_of_its_element": {"Zr 4d": 0.43, "Ru 4d": 0.53, "B 2p": 0.19}}, "structure": {"cell": {"a": 9.499, "c": 3.128}, "sites": [["Zr", "2a", 0, 0, 0], ["Zr", "4g", 0.1748, 0.6748, 0], ["Ru", "2c", 0, 0.5, 0.5], ["Ru", "8j", 0.0728, 0.2211, 0.5], ["B", "4g", 0.3783, 0.8783, 0]], "relaxed_in": "r²SCAN", "starting_structure": "a calculated one from the Alexandria database"}, "ground_state": {"method": "r²SCAN", "program": "our DFT code", "energy_above_hull_meV_per_atom": 0, "magnetic_order": "none"}, "notes_on_the_results": {"notes": ["Within 1.5 eV of the Fermi level the density of states, per eV and atom and averaged over about 0.1 eV, is highest (1.30) at −1.40 eV. Within 1.5 eV of the Fermi level it is lowest (0.19) at +0.35 eV."]}, "run_times": {"this_property": ["Our DFT code, r²SCAN single point with density of states (20 atoms, 176 k-points, 1,029-point k-mesh for the density of states): 38 s on 16 vCPUs (AMD EPYC)."]}}